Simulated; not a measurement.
{"formula": "Ba2ZnWO6", "space_group": "Fm-3m", "property": "the electronic and static permittivities, Born charges and optical vibrations at Γ", "method": {"name": "the dielectric response, starting from the crystal as relaxed in r²SCAN+rVV10", "program": "our DFT code", "run_in": "r²SCAN+rVV10", "as_run": ["Our DFT code calculated the response to a field by perturbation theory in r²SCAN, and the vibrations at Γ from displacements in r²SCAN+rVV10, for the relaxed crystal."], "by_quantity": ["birefringence: r²SCAN, of the electrons alone, at long wavelengths; in size", "electronic permittivity: r²SCAN", "refractive index: r²SCAN, of the electrons alone, at long wavelengths"], "in_general": "Perturbation theory gives the electronic permittivity and, except in most magnets, the Born charges. Where it can't take the ground state's functional, another stands in. Harmonic vibrations give the ions' part. Against measurements, r²SCAN's electronic permittivity was typically 5% off (HSE06's 2%), at worst 31% high or 66% low, and the top frequency 3%. Across 120 crystals, r²SCAN's static permittivity was typically 4% off below 20, and 21% above. Our DFT code gives the electrons' response and force constants. A repeat uses VASP. Our own scripts take slopes where runs give only forces or Berry phases, impose symmetry and sum rules, find the modes, and apply Gonze and Lee's formulas."}, "notes": ["Our DFT code calculated the response to a field by perturbation theory in r²SCAN, and the vibrations at Γ from displacements in r²SCAN+rVV10, for the relaxed crystal."], "values": {"electronic_permittivity": "4.58 (in r²SCAN)", "static_permittivity": 28.8, "refractive_index": "2.14 (in r²SCAN)", "birefringence": "0 (in r²SCAN)", "lowest_optical_vibration_at_Γ_in_cm⁻¹": 124, "highest_vibration_at_Γ_without_the_longitudinal_shift_in_cm⁻¹": 822, "highest_vibration_at_Γ_with_the_longitudinal_shift_in_cm⁻¹": 822}, "structure": {"cell": {"a": 8.095}, "sites": [["Ba", "8c", 0.25, 0.25, 0.25], ["Zn", "4a", 0, 0, 0], ["W", "4b", 0.5, 0.5, 0.5], ["O", "24e", 0.2622, 0, 0]], "relaxed_in": "r²SCAN+rVV10", "starting_structure": "a calculated one from the Materials Project"}, "notes_on_the_results": {"notes": ["Electronic permittivity ε∞, with the ions held: 4.58. Well below the gap and above the vibrations, the mean gives a refractive index of 2.140.", "Born charges in e, as means over directions: Ba +2.81, Zn +3.19, W +7.06, O −2.65 (principal values −4.12, −1.91 and −1.91).", "Static permittivity, with the ions free and the cell held: 28.8. Of the 24.2 that the ions add to the mean, 14.7 comes from the vibration at 160 cm⁻¹ (kinetic energy 72% Zn and 24% O), 5.46 from that at 300 cm⁻¹ (54% O and 40% W) and 2.89 from that at 136 cm⁻¹ (55% Ba, 22% W, 12% Zn and 10% O). The polar vibrations' mean frequency, weighted by what each adds and taken over inverse squares, is 175 cm⁻¹.", "Optical vibrations at Γ, without the longitudinal shift, in cm⁻¹: 124 (×3), 134 (×3), 136* (×3), 160* (×3), 260 (×3), 300* (×3), 432 (×3), 545 (×2), 583* (×3), 822. Those marked * are infrared-active. The lowest one's kinetic energy is 100% Ba, and the highest one's 100% O. With the field that a long polar wave brings, the polar vibrations reach 709 cm⁻¹ at most, so the highest frequency is still the 822 of one that isn't polar."]}, "run_times": {"this_calculation": ["Our DFT code, r²SCAN+rVV10 finite-difference Γ-point phonons with their ground state (10 atoms, 4×4×4 k-mesh): 31 s on 16 vCPUs (AMD EPYC).", "Our DFT code, r²SCAN DFPT permittivity and Born charges with their ground state (10 atoms, 4×4×4 k-mesh, 4×4×4 k-mesh for the field's response in a reduced basis): 1.9 min on 4 vCPUs (Intel Xeon).", "Together these used 16 vCPU-minutes."]}}